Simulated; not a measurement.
{"formula": "Sr3Te2S", "space_group": "P-3m1", "property": "surface energy and band edges", "of": {"face": "(1 0 -1 0)", "termination": "Sr (out of SrTe), with Te (out of SrTe) at 1.31 Å and SrS at 2.63 Å beneath it as cut"}, "method": {"name": "r²SCAN+rVV10 on a slab, with HSE06 for the band edges that are marked so", "program": "dft", "known_error": "In our tests on ten faces, ionisation energies were on average 0.4 eV off in HSE06 and 0.8 in r²SCAN, and up to 1.1 and 1.7 too low (MgO), and seven faces' affinities 0.3 and 0.4 eV off on average, and up to 0.9 and 1.2; the surface energy is untested."}, "notes": ["The band edges are the crystal's own, and leave out the face's states in the gap.", "The cut isn't flat, but goes round some atoms.", "The cut breaks 7.8 Sr–S (3.10 Å) and 7.8 Sr–Te (3.29 Å) bonds per nm², for the two new faces together.", "The slab is bare and stoichiometric. A learned potential (PET-OMat) chose its cut and starting positions, from which r²SCAN+rVV10 relaxed it, with its middle held. A reconstruction may have been missed.", "The remaining notes are on the crystal's structure and ground state.", "The gap in r²SCAN+rVV10 is typically 20 to 30% too narrow, by our tests.", "With spin–orbit coupling a gap in r²SCAN+rVV10 is usually too narrow, so it needn't be nearer the real one than the gap without."], "caution": "Some of these results are doubtful; see the notes after them.", "values": {"surface_energy_J_per_m2": 0.89, "ionisation_energy_eV": 2.94, "electron_affinity_eV": 0.95, "ionisation_energy_hse06_eV": 3.14, "electron_affinity_hse06_eV": 0.74, "gap_at_face_eV": 1.49, "empty_surface_states_below_conduction_bottom_eV": 0.51, "tensile_surface_stress_averaged_over_directions_N_per_m": -0.6, "outer_atoms_move_out_from_slab_middle_A": {"Sr": -0.7}}, "structure": {"cell": {"a": 4.55, "c": 11.216}, "sites": [["Sr", "1a", 0, 0, 0], ["Sr", "2d", "1/3", "2/3", 0.3537], ["Te", "2d", "1/3", "2/3", 0.8233], ["S", "1b", 0, 0, 0.5]], "relaxed_in": "r²SCAN+rVV10", "starting_structure": "a calculated one from the Open Quantum Materials Database", "slab": {"atoms": 36, "thickness_A": 23.6, "surface_cell": {"a": 4.55, "b": 11.22, "gamma": 90.0}}}, "ground_state": {"method": "r²SCAN+rVV10", "program": "dft", "energy_above_hull_meV_per_atom": 37, "magnetic_order": "none"}, "notes_on_the_results": {"notes": ["The lowest of the face's empty states lies only 1.46 eV under the vacuum level, and so may reach well outside the face.", "The values leave out spin–orbit coupling, which takes the crystal's gap from 2.00 to 1.74 eV, and can move both band edges."]}, "run_times": {"this_property": ["The learned potential PET-OMat, first guess at the structure, which DFT may not use (6 atoms): 7 s on 4 vCPUs (Intel Xeon).", "The learned potential PET-OMat, screening and relaxations of candidate slabs, 3 runs (at most 128 atoms): from 31 s (1 face) to 2.0 min (14 faces) on 16 vCPUs, summing to 3.4 min.", "r²SCAN+rVV10 relaxation in a fixed cell, 8 runs (cell with vacuum): from 15 s (30 atoms, 8 k-points, 4 steps) to 1.8 min (72 atoms, 4 k-points, 5 steps) on 16 vCPUs, summing to 6.1 min.", "r²SCAN+rVV10 single point, 10 runs (cell with vacuum): from 9 s (48 atoms, 2 k-points) to 89 s (72 atoms, 6 k-points) on 16 vCPUs, summing to 4.9 min.", "r²SCAN+rVV10 single point, 5 runs: from 10 s (6 atoms, 80 k-points) to 33 s (24 atoms, 6 k-points, cell with vacuum) on 4 vCPUs (Intel Xeon), summing to 96 s.", "r²SCAN+rVV10 single point with band energies, 4 runs (cell with vacuum): from 35 s (36 atoms, 10 k-points, bands at 18 k-points) to 2.1 min (72 atoms, 6 k-points, bands at 14 k-points) on 16 vCPUs, summing to 4.7 min.", "r²SCAN+rVV10 single point with band energies (6 atoms, 50 k-points, bands at 1 k-point): 5 s on 4 vCPUs (Intel Xeon).", "HSE06 single point with band energies (6 atoms, 50 k-points, bands at 1 k-point): 15 s on 16 vCPUs (AMD EPYC).", "HSE06 single point, 4 runs (cell with vacuum): from 21 s (30 atoms, 3 k-points) to 82 s (48 atoms, 2 k-points) on 16 vCPUs, summing to 3.0 min.", "Together these used 6.1 vCPU-hours.", "These runs were for 4 cuts of its faces together."]}}